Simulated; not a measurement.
{"case": "N in place of Si at the interface of TiSi(101) on Si(001)", "method": "The results below are calculated by density functional theory, and not measured. Each follows the name of its functional. The learned potential PET-MAD relaxed 249 starting structures. From its lowest, undistorted sites and displacements of the best, r²SCAN in our DFT code (PAW, 500 eV, Gaussian smearing of 0.1 eV) relaxed 28 to 0.02 eV/Å on a shifted 3×3 k-mesh, and gave the listed sites' values on 6×6. The slab has a dipole correction. Its two ends are held, at the distance that PET-MAD's relaxation or else the clean cell gave, unless r²SCAN's stress across it was over 0.3 GPa and so reset that. HSE06, also in our DFT code, ran on the whole cell at r²SCAN's structures. Its value is its difference from r²SCAN on 3×3, added to r²SCAN's. Taking that on 2×2 instead moves the energies and shifts that are given by up to 0.04 eV. For 4 of HSE06's sites our DFT code warned that a state with a gap or unpaired electrons might lie lower, which wasn't pursued. Band edges are the bulk crystal's in the same functional, placed in the cell by the potential at its atoms. For the lower density, only each region's lowest site, and any undistorted rival of a distorted one, were relaxed again by r²SCAN in a wider cell, with spin where they had it and values on 3×3. The meshes leave a change of under about 0.03 eV between the densities unresolved. A site has spin only where a moment is given. Nothing has spin–orbit coupling.", "check_against_measurements": "This method failed its check against measurements: r²SCAN missed 14 segregation and partition energies at silicides and germanides by 0.46 eV (root mean square), against 0.28 eV for guessing zero, though nearly all of those rest on one study each and about half weren't at equilibrium. Its shifts at the lowest site missed 22 measured changes in the effective barrier, mostly at unknown densities of dopant, by 0.26 eV, against 0.29 eV for guessing no change, and had the right sign for only 11 of the 15 that were 0.1 eV or more. No measurement tested the segregation energy from the semiconductor's interior, which site is lowest, the barriers themselves, or any value in HSE06 or at the lower density.", "numerical_checks": "In 24 cases at contacts, r²SCAN single points in VASP came within 0.08 eV of our DFT code's for one segregation energy each and any shift, and a finer k-mesh moved those by up to 0.04 eV. A longer search found no lower site for that energy but for a form of Se in Si that only a dense sheet can take. A slab thinner by a fifth moved four dopants' energies at one contact by up to 0.07 eV from the semiconductor's interior and 0.13 eV from the metal's.", "limits": "This is one ordered interface at 0 K, with one dopant atom in each cell. It has no steps, dislocations, vacancies, clusters or second phases, which can dominate a real sample, and nothing tests whether so much of the dopant would dissolve.", "interface": "Calculated figures here are r²SCAN's, unless another method is named. TiSi (FeB type, space group Pnma, with a = 6.51, b = 3.63 and c = 4.99 Å before straining) is laid with its (101) face on Si(001), and its [0 1 0] direction along the semiconductor's [1 −1 0]. The semiconductor has r²SCAN's own lattice, and the contact is strained to fit it, by +6.0% along that direction and −6.1% across it. This orientation was picked because it fits a small cell, and needn't be the one in which a real film grows. The Si ends in a plane of 4 Si, with 2 bonds between those atoms. The next plane has 4 Si and 2 Ti, and the one over it 4 Si and 2 Ti. The bonds from the semiconductor to the contact, up to 1.2 times the sum of the covalent radii, are 8 Si–Ti of 2.70 to 2.83 Å and 2 Si–Si of 2.55 Å. The slab has 30 Å of the semiconductor under 13 Å of the contact. The contact's far face is held on the strained crystal's sites, and is bare. Hydrogen closes every bond of the semiconductor's far face. The learned potential PET-MAD searched over where each crystal ends and how the two lie, with single atoms of Ti and Si added or removed, and r²SCAN relaxed 10 of its lowest structures. The lowest of those was taken. Short anneals with that potential then found no lower arrangement of the same atoms. The search may have missed a lower structure, and kept only abrupt ones, so any mixing or further reaction of the two crystals is left out. The structure wasn't compared with a measured one.", "definitions": "The segregation energy is that of the cell with N on the lowest site found at the interface, less that with it on the lowest found in one side's interior, both in place of Si. It is negative where the dopant prefers the interface, which reaches from about 3.6 Å under the boundary to 4.0 Å over it. The boundary is the height at which Si, below, meets TiSi. The energies in sites count from that lowest site at the interface. Every cell is neutral and has one dopant, so in an interior too the dopants form a sheet. Its carriers can pass to the other side, 1 to 2 nm away, so that reference isn't a bulk crystal's at a set Fermi level. The shift is the doped cell's barrier for electrons less the clean cell's, from the electrostatic potential at the deep atoms of each side, so that it includes any band bending in the first 1 to 2 nm. The barrier for holes changes by as much the other way. A barrier lies between the Fermi level and a band edge of bulk Si, and is negative where the Fermi level is in that band. N was also tried in place of Ti or as an interstitial, with DFT only where the potential put that near the lowest. Sites that replace different atoms are compared at the chemical potentials that the crystals Si and TiSi set.", "warnings": ["Some of these results are doubtful; see the notes after them."], "dopant_density_in_1e14_per_cm2": 1.69, "segregation_energy_eV": {"from the interior of Si": {"r2SCAN": -1.64, "HSE06": -1.5}, "from the interior of TiSi": {"r2SCAN": -0.42, "HSE06": -0.45}}, "electron_barrier_shift_eV": {"r2SCAN": 0.07, "HSE06": 0.1}, "lowest_site_at_the_interface": {"relaxed_in": "r2SCAN", "place": "the second atomic layer of TiSi", "sort": "in place of Si", "height_over_the_boundary_A": 2.3, "neighbours": "5 Ti at 1.90 to 2.26 Å", "replaces_atom": 105, "moved_off_that_site_A": 0.8}, "partition_energy_eV": {"inside TiSi less inside Si": {"r2SCAN": -1.22, "HSE06": -1.06}}, "barriers_eV": {"r2SCAN": {"clean": {"for electrons": 0.44, "for holes": 0.34}, "doped": {"for electrons": 0.51, "for holes": 0.27}}, "HSE06": {"clean": {"for electrons": 0.6, "for holes": 0.56}, "doped": {"for electrons": 0.7, "for holes": 0.46}}}, "at_a_lower_density_in_r2SCAN": {"dopant_density_in_1e14_per_cm2": 0.84, "segregation_energy_eV": {"from the interior of Si": -1.39, "from the interior of TiSi": -0.31}, "electron_barrier_shift_eV": 0.03, "neighbours_at_the_interface": "5 Ti at 1.90 to 2.25 Å"}, "over_all_sorts_of_site_in_r2SCAN": {"lowest_sort": {"at the interface": "as an interstitial", "inside Si": "as an interstitial", "inside TiSi": "as an interstitial"}, "segregation_energy_eV": {"from the interior of Si": -1.62, "from the interior of TiSi": -0.26}, "electron_barrier_shift_eV": -0.03}, "sites": [{"relaxed_in": "r2SCAN", "place": "the interior of Si", "sort": "as an interstitial", "height_over_the_boundary_A": -16.1, "neighbours": "2 Si at 1.63 to 1.64 Å", "counts_as_the_interface": false, "energy_eV": {"r2SCAN": 1.6}, "raises_the_upper_ends_levels_against_the_lowers_by_eV": {"r2SCAN": -0.35}}, {"relaxed_in": "r2SCAN", "place": "the interior of Si", "sort": "as an interstitial", "height_over_the_boundary_A": -15.6, "neighbours": "3 Si at 1.71 to 1.76 Å", "largest_move_of_another_atom_A": 0.7, "counts_as_the_interface": false, "energy_eV": {"r2SCAN": 1.49}, "raises_the_upper_ends_levels_against_the_lowers_by_eV": {"r2SCAN": 0.19}}, {"relaxed_in": "r2SCAN", "place": "the interior of Si", "sort": "in place of Si", "height_over_the_boundary_A": -15.6, "neighbours": "4 Si at 2.02 to 2.03 Å", "replaces_atom": 44, "counts_as_the_interface": false, "energy_eV": {"r2SCAN": 1.64}, "raises_the_upper_ends_levels_against_the_lowers_by_eV": {"r2SCAN": 0.13}}, {"relaxed_in": "r2SCAN", "place": "the interior of Si", "sort": "in place of Si", "height_over_the_boundary_A": -15.3, "neighbours": "3 Si at 1.82 to 1.86 Å", "replaces_atom": 44, "moved_off_that_site_A": 0.5, "moment_muB": {"r2SCAN": 1.0}, "counts_as_the_interface": false, "energy_eV": {"r2SCAN": 1.64, "HSE06": 1.5}}, {"relaxed_in": "r2SCAN", "place": "the seventh atomic layer of Si", "sort": "in place of Si", "height_over_the_boundary_A": -8.8, "neighbours": "4 Si at 2.02 Å", "replaces_atom": 58, "counts_as_the_interface": false, "energy_eV": {"r2SCAN": 1.58}, "raises_the_upper_ends_levels_against_the_lowers_by_eV": {"r2SCAN": 0.14}}, {"relaxed_in": "r2SCAN", "place": "the third atomic layer of Si", "sort": "in place of Si", "height_over_the_boundary_A": -3.8, "neighbours": "3 Si at 1.79 to 1.84 Å", "replaces_atom": 86, "moved_off_that_site_A": 0.6, "largest_move_of_another_atom_A": 1.1, "counts_as_the_interface": true, "energy_eV": {"r2SCAN": 0.75, "HSE06": 0.61}, "electron_barrier_shift_eV": {"r2SCAN": 0.02, "HSE06": 0.0}}, {"relaxed_in": "r2SCAN", "place": "the interface", "sort": "as an interstitial", "height_over_the_boundary_A": -1.3, "neighbours": "3 Si at 1.73 to 1.78 Å", "largest_move_of_another_atom_A": 0.7, "counts_as_the_interface": true, "energy_eV": {"r2SCAN": -0.13}, "electron_barrier_shift_eV": {"r2SCAN": -0.09}}, {"relaxed_in": "r2SCAN", "place": "the first atomic layer of Si", "sort": "in place of Si", "height_over_the_boundary_A": -1.3, "neighbours": "3 Si at 1.80 to 1.81 Å", "replaces_atom": 88, "moved_off_that_site_A": 1.2, "largest_move_of_another_atom_A": 1.0, "counts_as_the_interface": true, "energy_eV": {"r2SCAN": 0.38}, "electron_barrier_shift_eV": {"r2SCAN": -0.01}}, {"relaxed_in": "r2SCAN", "place": "the first atomic layer of TiSi", "sort": "in place of Si", "height_over_the_boundary_A": 1.6, "neighbours": "1 Si at 1.80 Å and 3 Ti at 1.99 to 2.21 Å", "replaces_atom": 107, "moved_off_that_site_A": 0.9, "counts_as_the_interface": true, "energy_eV": {"r2SCAN": 0.14, "HSE06": 0.18}, "electron_barrier_shift_eV": {"r2SCAN": -0.07, "HSE06": -0.12}}, {"relaxed_in": "r2SCAN", "place": "the second atomic layer of TiSi", "sort": "in place of Si", "height_over_the_boundary_A": 2.3, "neighbours": "5 Ti at 1.90 to 2.26 Å", "replaces_atom": 105, "moved_off_that_site_A": 0.8, "counts_as_the_interface": true, "energy_eV": {"r2SCAN": 0.0, "HSE06": 0.0}, "electron_barrier_shift_eV": {"r2SCAN": 0.07, "HSE06": 0.1}}, {"relaxed_in": "r2SCAN", "place": "the interface", "sort": "as an interstitial", "height_over_the_boundary_A": 2.3, "neighbours": "2 Si at 1.86 to 1.87 Å and 4 Ti at 2.04 to 2.33 Å", "counts_as_the_interface": true, "energy_eV": {"r2SCAN": -0.13, "HSE06": -0.16}, "electron_barrier_shift_eV": {"r2SCAN": -0.03, "HSE06": -0.03}}, {"relaxed_in": "r2SCAN", "place": "the second atomic layer of TiSi", "sort": "in place of Si", "height_over_the_boundary_A": 2.8, "neighbours": "5 Ti at 1.94 to 2.21 Å", "replaces_atom": 104, "moved_off_that_site_A": 0.8, "counts_as_the_interface": true, "energy_eV": {"r2SCAN": 0.18}, "electron_barrier_shift_eV": {"r2SCAN": 0.09}}, {"relaxed_in": "r2SCAN", "place": "the interior of TiSi", "sort": "as an interstitial", "height_over_the_boundary_A": 7.2, "neighbours": "2 Si at 1.79 to 1.93 Å and 4 Ti at 2.04 to 2.41 Å", "counts_as_the_interface": false, "energy_eV": {"r2SCAN": 0.25}}, {"relaxed_in": "r2SCAN", "place": "the interior of TiSi", "sort": "in place of Si", "height_over_the_boundary_A": 7.8, "neighbours": "5 Ti at 1.93 to 2.20 Å", "replaces_atom": 132, "moved_off_that_site_A": 0.8, "counts_as_the_interface": false, "energy_eV": {"r2SCAN": 0.42, "HSE06": 0.45}}, {"relaxed_in": "r2SCAN", "place": "the interior of TiSi", "sort": "as an interstitial", "height_over_the_boundary_A": 8.2, "neighbours": "2 Si at 1.87 to 1.94 Å and 4 Ti at 2.04 to 2.24 Å", "counts_as_the_interface": false, "energy_eV": {"r2SCAN": 0.13}}], "change_in_an_electrons_potential_energy": {"about": "In r²SCAN, with the dopant on that lowest site: the median over the other atoms in slices of 4 Å, against the deep atoms of Si.", "height_over_the_boundary_A": [-30, -27, -22, -18, -14, -10, -6, -2, 2, 6, 10, 13], "eV": [0.0, 0.0, 0.0, 0.0, 0.0, 0.0, 0.01, -0.01, -0.06, -0.07, -0.07, -0.06]}, "structures": {"about": "Cartesian positions in Å, both relaxed in r²SCAN. The doped one has the lowest site at the interface, and began from PET-MAD's relaxed structure. Atoms count from 1.", "cell": [[7.6993, 0.0, 0.0], [0.0, 7.6993, 0.0], [0.0, 0.0, 58.937]], "boundary_z": 38.38, "held_atoms": [1, 2, 9, 10, 17, 18, 25, 26, 33, 34, 35, 36, 37, 38, 39, 40, 143, 144, 146, 147, 148, 149, 154, 155, 157, 158, 159, 160], "clean": ["Si 3.558 3.859 7.873", "Si 3.905 5.785 9.158", "Si 5.826 1.935 10.518", "Si 5.789 3.859 11.877", "Si 0.015 0.010 13.238", "Si 0.017 1.935 14.599", "Si 1.942 5.784 15.960", "Si 1.942 0.009 17.321", "Si 3.558 0.010 7.871", "Si 3.905 1.934 9.159", "Si 5.826 5.784 10.518", "Si 5.789 0.010 11.878", "Si 0.015 3.859 13.238", "Si 0.017 5.784 14.599", "Si 1.942 1.934 15.960", "Si 1.942 3.859 17.322", "Si 7.407 3.860 7.876", "Si 0.057 5.785 9.161", "Si 1.977 1.935 10.519", "Si 1.940 3.860 11.879", "Si 3.865 0.010 13.239", "Si 3.867 1.935 14.600", "Si 5.792 5.784 15.960", "Si 5.792 0.009 17.321", "Si 7.407 0.011 7.877", "Si 0.057 1.935 9.160", "Si 1.977 5.784 10.519", "Si 1.940 0.010 11.879", "Si 3.865 3.859 13.239", "Si 3.867 5.784 14.600", "Si 5.792 1.934 15.960", "Si 5.792 3.859 17.322", "H 2.086 3.859 7.664", "H 4.129 3.859 6.501", "H 2.086 0.010 7.659", "H 4.132 0.010 6.502", "H 0.270 3.860 6.501", "H 5.933 3.861 7.679", "H 5.932 0.012 7.684", "H 0.266 0.010 6.500", "Si 3.867 3.859 18.683", "Si 3.867 5.784 20.044", "Si 5.792 1.933 21.404", "Si 5.792 3.858 22.764", "Si 0.018 0.009 24.129", "Si 0.018 1.936 25.489", "Si 1.943 5.779 26.847", "Si 1.943 0.006 28.202", "Si 3.868 3.860 29.581", "Si 3.867 0.009 18.682", "Si 3.867 1.933 20.043", "Si 5.792 5.784 21.405", "Si 5.792 0.009 22.767", "Si 0.018 3.857 24.124", "Si 0.018 5.780 25.487", "Si 1.943 1.936 26.850", "Si 1.943 3.859 28.217", "Si 3.868 0.005 29.560", "Si 0.018 3.859 18.683", "Si 0.018 5.784 20.044", "Si 1.942 1.933 21.404", "Si 1.942 3.858 22.764", "Si 3.867 0.009 24.129", "Si 3.867 1.936 25.489", "Si 5.792 5.779 26.847", "Si 5.792 0.006 28.202", "Si 0.018 3.860 29.581", "Si 0.018 0.009 18.682", "Si 0.018 1.933 20.043", "Si 1.942 5.784 21.405", "Si 1.942 0.009 22.767", "Si 3.867 3.857 24.124", "Si 3.867 5.780 25.487", "Si 5.792 1.936 26.850", "Si 5.792 3.859 28.217", "Si 0.018 0.005 29.560", "Si 3.868 5.793 30.936", "Si 5.792 1.918 32.286", "Si 5.792 3.852 33.621", "Si 0.018 0.026 35.060", "Si 0.018 1.956 36.416", "Si 1.943 4.908 37.554", "Si 3.868 1.921 30.927", "Si 5.792 5.797 32.298", "Si 5.792 0.013 33.684", "Si 0.018 3.820 34.972", "Si 0.018 5.747 36.340", "Si 1.943 2.476 37.736", "Si 0.018 5.793 30.936", "Si 1.943 1.918 32.286", "Si 1.943 3.851 33.621", "Si 3.868 0.026 35.060", "Si 3.868 1.956 36.416", "Si 5.793 4.908 37.555", "Si 0.018 1.921 30.927", "Si 1.943 5.797 32.299", "Si 1.943 0.013 33.684", "Si 3.868 3.820 34.972", "Si 3.868 5.747 36.341", "Si 5.792 2.475 37.736", "Ti 0.018 6.099 39.031", "Ti 1.943 6.933 41.613", "Ti 1.943 2.291 40.561", "Si 0.018 0.567 40.462", "Si 1.943 4.845 40.227", "Si 1.943 0.226 38.945", "Si 0.018 3.559 39.370", "Ti 0.018 1.436 42.909", "Ti 1.943 5.262 44.535", "Ti 0.018 4.492 41.888", "Si 0.018 3.557 44.438", "Si 1.943 0.146 44.112", "Si 1.943 3.149 42.990", "Si 0.018 6.550 43.343", "Ti 3.868 6.099 39.031", "Ti 5.792 6.933 41.613", "Ti 5.793 2.291 40.560", "Si 3.868 0.567 40.462", "Si 5.793 4.845 40.227", "Si 5.792 0.225 38.945", "Si 3.868 3.559 39.371", "Ti 3.868 1.436 42.909", "Ti 5.793 5.262 44.535", "Ti 3.867 4.492 41.888", "Si 3.868 3.557 44.438", "Si 5.793 0.146 44.111", "Si 5.793 3.149 42.990", "Si 3.868 6.550 43.343", "Ti 1.943 2.208 45.552", "Ti 0.018 4.408 46.861", "Ti 0.018 7.451 45.845", "Si 1.943 6.110 46.969", "Si 0.018 1.820 47.286", "Ti 5.792 2.208 45.552", "Ti 3.868 4.408 46.861", "Ti 3.868 7.451 45.845", "Si 5.793 6.110 46.969", "Si 3.868 1.820 47.286", "Ti 1.943 5.149 49.510", "Ti 1.943 0.538 48.501", "Si 0.018 6.525 48.433", "Si 1.943 3.115 48.041", "Ti 0.018 7.388 50.852", "Ti 1.943 3.520 52.437", "Ti 0.018 2.761 49.760", "Si 0.018 1.816 52.369", "Si 1.943 6.098 52.033", "Si 1.943 1.393 50.919", "Si 0.018 4.810 51.255", "Ti 5.793 5.149 49.510", "Ti 5.793 0.538 48.501", "Si 3.868 6.525 48.433", "Si 5.793 3.115 48.040", "Ti 3.868 7.388 50.852", "Ti 5.793 3.520 52.437", "Ti 3.868 2.761 49.760", "Si 3.868 1.816 52.369", "Si 5.793 6.098 52.033", "Si 5.793 1.393 50.919", "Si 3.868 4.810 51.255"], "doped": ["Si 3.558 3.859 7.908", "Si 3.905 5.785 9.194", "Si 5.826 1.930 10.557", "Si 5.789 3.853 11.919", "Si 0.015 -0.001 13.283", "Si 0.017 1.922 14.647", "Si 1.942 5.767 16.010", "Si 1.942 -0.008 17.374", "Si 3.558 0.010 7.907", "Si 3.905 1.934 9.194", "Si 5.826 5.780 10.557", "Si 5.789 0.003 11.920", "Si 0.015 3.849 13.282", "Si 0.017 5.772 14.647", "Si 1.942 1.918 16.010", "Si 1.942 3.841 17.375", "Si 7.407 3.860 7.911", "Si 0.057 5.785 9.196", "Si 1.977 1.930 10.558", "Si 1.940 3.853 11.920", "Si 3.865 -0.001 13.284", "Si 3.867 1.922 14.647", "Si 5.792 5.767 16.011", "Si 5.792 -0.008 17.374", "Si 7.407 0.011 7.912", "Si 0.057 1.935 9.196", "Si 1.977 5.780 10.558", "Si 1.940 0.004 11.920", "Si 3.865 3.849 13.283", "Si 3.867 5.772 14.647", "Si 5.792 1.918 16.011", "Si 5.792 3.841 17.375", "H 2.086 3.859 7.700", "H 4.129 3.859 6.537", "H 2.086 0.010 7.695", "H 4.132 0.010 6.537", "H 0.270 3.860 6.536", "H 5.933 3.861 7.715", "H 5.932 0.012 7.720", "H 0.266 0.010 6.536", "Si 3.867 3.837 18.739", "Si 3.867 5.761 20.102", "Si 5.792 1.906 21.466", "Si 5.792 3.830 22.828", "Si 0.017 -0.025 24.197", "Si 0.017 1.901 25.558", "Si 1.943 5.741 26.922", "Si 1.943 -0.030 28.277", "Si 3.865 3.813 29.659", "Si 3.867 -0.013 18.738", "Si 3.867 1.910 20.103", "Si 5.792 5.757 21.466", "Si 5.792 -0.020 22.831", "Si 0.017 3.826 24.193", "Si 0.017 5.747 25.560", "Si 1.943 1.898 26.919", "Si 1.943 3.817 28.290", "Si 3.864 -0.033 29.642", "Si 0.018 3.837 18.739", "Si 0.018 5.761 20.102", "Si 1.943 1.906 21.467", "Si 1.943 3.830 22.830", "Si 3.868 -0.025 24.197", "Si 3.869 1.901 25.558", "Si 5.792 5.742 26.926", "Si 5.792 -0.029 28.284", "Si 0.021 3.813 29.659", "Si 0.018 -0.013 18.738", "Si 0.018 1.910 20.103", "Si 1.942 5.757 21.467", "Si 1.943 -0.020 22.833", "Si 3.868 3.826 24.193", "Si 3.869 5.747 25.560", "Si 5.792 1.898 26.923", "Si 5.792 3.817 28.296", "Si 0.022 -0.033 29.641", "Si 3.864 5.748 31.010", "Si 5.793 1.868 32.373", "Si 5.793 3.811 33.699", "Si 0.007 -0.053 35.144", "Si -0.008 1.898 36.459", "Si 1.944 4.784 37.617", "Si 3.863 1.879 31.018", "Si 5.793 5.745 32.363", "Si 5.793 -0.051 33.756", "Si 0.003 3.795 35.068", "Si 0.000 5.703 36.485", "Si 1.944 2.386 37.750", "Si 0.022 5.748 31.010", "Si 1.943 1.875 32.394", "Si 1.943 3.819 33.730", "Si 3.880 -0.053 35.145", "Si 3.895 1.898 36.459", "Si 5.793 4.887 37.743", "Si 0.023 1.879 31.018", "Si 1.943 5.748 32.381", "Si 1.943 -0.047 33.779", "Si 3.884 3.795 35.068", "Si 3.888 5.702 36.485", "Si 5.794 2.394 37.840", "Ti 0.319 5.929 39.246", "Ti 1.944 7.047 41.647", "Ti 1.944 2.260 40.566", "Si 0.014 0.532 40.453", "N 1.944 5.388 40.717", "Si 1.943 0.238 38.975", "Si -0.026 3.418 39.348", "Ti -0.062 1.437 42.906", "Ti 1.944 5.256 44.542", "Ti 0.355 4.512 41.742", "Si 0.007 3.572 44.387", "Si 1.944 0.177 44.134", "Si 1.944 3.035 43.032", "Si 0.039 6.536 43.337", "Ti 3.567 5.929 39.247", "Ti 5.794 6.892 41.644", "Ti 5.794 2.185 40.564", "Si 3.874 0.532 40.453", "Si 5.793 4.745 40.327", "Si 5.793 0.009 38.983", "Si 3.915 3.419 39.349", "Ti 3.950 1.437 42.906", "Ti 5.793 5.282 44.558", "Ti 3.534 4.512 41.743", "Si 3.880 3.572 44.387", "Si 5.794 0.132 44.117", "Si 5.793 3.321 42.848", "Si 3.849 6.536 43.337", "Ti 1.944 2.237 45.563", "Ti 0.019 4.416 46.837", "Ti 0.018 7.455 45.843", "Si 1.944 6.116 46.971", "Si 0.014 1.828 47.276", "Ti 5.793 2.230 45.513", "Ti 3.868 4.416 46.837", "Ti 3.870 7.455 45.843", "Si 5.793 6.117 46.972", "Si 3.873 1.828 47.276", "Ti 1.943 5.155 49.512", "Ti 1.943 0.546 48.501", "Si 0.019 6.528 48.428", "Si 1.944 3.125 48.038", "Ti 0.018 7.388 50.852", "Ti 1.943 3.520 52.437", "Ti 0.014 2.764 49.755", "Si 0.018 1.816 52.369", "Si 1.943 6.098 52.034", "Si 1.943 1.393 50.920", "Si 0.018 4.810 51.255", "Ti 5.793 5.154 49.510", "Ti 5.793 0.544 48.498", "Si 3.868 6.528 48.428", "Si 5.793 3.126 48.022", "Ti 3.868 7.388 50.852", "Ti 5.793 3.520 52.437", "Ti 3.873 2.764 49.755", "Si 3.868 1.816 52.369", "Si 5.793 6.098 52.034", "Si 5.793 1.393 50.920", "Si 3.868 4.810 51.255"]}, "notes_on_the_results": {"warnings": ["At the interface r²SCAN puts N 0.13 eV lower as an interstitial, so the main values aren't those of its lowest site.", "Inside Si, r²SCAN puts N 0.15 eV lower as an interstitial, so the main value from there isn't counted from its lowest site.", "In r²SCAN the segregation energy from Si changes by +0.25 eV at the lower density, so the main value isn't a lone dopant's.", "Inside TiSi, r²SCAN puts N 0.29 eV lower as an interstitial, so the main value from there isn't counted from its lowest site."]}, "run_times": ["r²SCAN relaxation in our DFT code, 46 runs (160 to 320 atoms): 111 to 725 s each on 16 vCPUs (AMD EPYC).", "search of the dopant's sites with the learned potential PET-MAD (160 atoms): 481 s on 16 vCPUs (Intel Xeon).", "r²SCAN single point in our DFT code, 42 runs (2 to 320 atoms): 3 to 1,070 s each on 16 vCPUs (AMD EPYC, Intel Xeon).", "run in our DFT code that needed a larger machine, 2 runs (160 to 320 atoms): 543 to 679 s each on 32 vCPUs (AMD EPYC).", "r²SCAN single point in our DFT code, 2 runs (160 to 320 atoms): 523 to 1,122 s each on 60 vCPUs (AMD EPYC, Intel Xeon).", "HSE06 single point in our DFT code, 8 runs (160 to 161 atoms): 202 to 474 s each on 32 vCPUs (AMD EPYC).", "HSE06 single point in our DFT code, 7 runs (2 to 161 atoms): 7 to 290 s each on 16 vCPUs (AMD EPYC).", "HSE06 single point in our DFT code (160 atoms): 495 s on 60 vCPUs (AMD EPYC).", "r²SCAN relaxation in our DFT code (320 atoms): 795 s on 32 vCPUs (AMD EPYC).", "r²SCAN band edges of a bulk crystal in our DFT code, 2 runs (2 atoms): 5 s each on 16 vCPUs (AMD EPYC).", "HSE06 band edges of a bulk crystal in our DFT code (2 atoms): 7 s on 16 vCPUs (AMD EPYC)."]}